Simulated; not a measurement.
{"formula": "MnRhPdSn", "space_group": "I-4m2", "property": "magnetic ground state among collinear orders", "method": {"name": "r²SCAN", "program": "dft", "known_error": "On metals of V to Ni other than oxides and halides in our tests, it told rightly whether a magnet has a net moment or is an antiferromagnet in 82 of 96, made strong magnets' net moments 14% too large on average, and gave moments to 13 of 22 that have no magnetic order. Its competing phases and elements may have used any of our builds. Put on one zero, their energies agreed within 0.13 meV per atom in nine of ten, but about one magnetic run in fifty ended in another state."}, "notes": ["The moments are spins alone, and a site's is that within a sphere whose radius is about 0.4 of its atom's shortest bond.", "The values with spin–orbit coupling rest on a further run, with no atom moved and the spins started along c. All the others leave it out.", "Plain r²SCAN's moments in the antiferromagnetic metals that we tested were about right where the measured ones are large, but 1 to 2 μB too high where those are about 2 μB or less. Plain r²SCAN also gives moments, small or large, to many metals that have no magnetic order."], "caution": "Some of these results are doubtful; see the notes after them.", "structure": {"cell": {"a": 4.598, "c": 5.972}, "sites": [["Mn", "2a", 0, 0, 0], ["Rh", "2c", 0, 0.5, 0.25], ["Pd", "2d", 0, 0.5, 0.75], ["Sn", "2b", 0, 0, 0.5]], "relaxed_in": "r²SCAN", "starting_structure": "a calculated one from the Alexandria database"}, "values": {"magnetic_order": "antiferromagnetic", "kind_of_order_is_decided_in_this_method": false, "net_moment_μB_per_formula_unit": 0.0, "site_moments_μB": {"Mn": [4.12, -4.12]}, "with_spin_orbit": {"sizes_of_spin_moments_μB": {"Mn": 4.11}}, "without_it_on_the_same_k_points": {"sizes_of_spin_moments_μB": {"Mn": 4.12}}, "list_of_orders": [{"order": "parallel spins", "energy_meV_per_magnetic_atom": 0}, {"order": "the ground state's order (spins opposed in 2/3 of the Mn–Mn pairs at 4.47 Å and 1/3 at 6.32 Å)", "energy_meV_per_magnetic_atom": 8.3}, {"order": "spins opposed in half of the Mn–Mn pairs at 4.47 Å and all at 6.32 Å", "energy_meV_per_magnetic_atom": 15.3}, {"order": "spins opposed in 1/3 of the Mn–Mn pairs at 4.47 Å and 1/3 at 6.32 Å", "energy_meV_per_magnetic_atom": 30}]}, "ground_state": {"method": "r²SCAN", "program": "dft", "energy_above_hull_meV_per_atom": 43}, "notes_on_the_results": {"notes": ["By their coarse meshes of k-points, the list's energies can be several meV off.", "The crystal's relaxation began in space group F-43m with 4 atoms in the primitive cell, and didn't keep that symmetry.", "The magnetic order is undecided, since the lowest states are too close to rank with confidence. One of them has a net moment of 4.5 μB per formula unit, and the values are for another. Spins are opposed in half of the Mn–Mn pairs at 4.41 Å and in all at 4.60 Å. The spins form (111) layers 1.4 Å apart, two up and two down. In the usual cubic axes of the undistorted crystal, they are (210) layers.", "This is the lowest state found from five collinear starts. The list's distances and energies, per Mn, are from rougher runs with fewer k-points, on the structure to which parallel spins first relaxed. With the two compared states relaxed and with the full k-points, this state lies 3.0 meV per Mn below parallel spins. The list leaves out further states, from +32 up.", "This order ends lower than in the list, after a relaxation that strains the crystal by up to 5.7%.", "Parallel spins gain 10.8 meV per Mn by a distortion that changes the crystal's symmetry, to which an opposed order led, and the comparison allows for that."]}}